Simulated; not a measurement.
{"formula": "LiBC", "space_group": "P6_3/mmc", "property": "effective masses", "method": {"name": "r²SCAN without spin–orbit coupling or phonons, as the bare bands' conductivity masses, averaged over each edge's carriers at 300 K", "program": "The DFT code and BoltzTraP2 26.3.1", "known_error": "In our tests against HSE06 with spin–orbit coupling, r²SCAN's mean masses were 8% off for the electrons of 12 semiconductors and 13% off for the holes of nine, which were mostly too light."}, "notes": ["A carrier's mass is the harmonic mean over directions.", "The distance to the next band is the least at one k-point, among the states within 0.1 eV of the edge.", "Coordinates of k are in the reciprocal axes of the conventional cell."], "caution": "Some of these results are doubtful; see the notes after them.", "values": {"electron_mass_mₑ": 0.26, "electron_masses_by_direction_mₑ": {"in the ab plane": 0.32, "along c": 0.19}, "electron_density_of_states_mass_mₑ": 1.3, "effective_density_of_conduction_states_at_300_K_per_cm3": 3.6e+19, "conduction_bottom_at": "H", "distance_to_the_next_conduction_band_eV": 0.0, "hole_mass_mₑ": 0.64, "hole_masses_by_direction_mₑ": {"in the ab plane": 0.43, "along c": 16}, "hole_density_of_states_mass_mₑ": 2.2, "effective_density_of_valence_states_at_300_K_per_cm3": 8e+19, "valence_top_at": "Γ", "distance_to_the_next_valence_band_eV": 0.0}, "structure": {"cell": {"a": 2.74, "c": 7.003}, "sites": [["Li", "2a", 0, 0, 0], ["B", "2c", "1/3", "2/3", 0.25], ["C", "2d", "1/3", "2/3", 0.75]], "relaxed_in": "r²SCAN", "starting_structure": "a calculated one from the Materials Project"}, "ground_state": {"method": "r²SCAN", "program": "dft", "energy_above_hull_meV_per_atom": 0, "magnetic_order": "none"}, "notes_on_the_results": {"notes": ["Two bands meet at the conduction bottom.", "Two bands meet at the valence top.", "HSE06 puts the valence top near k = (0.4, 0.2, 0), so the holes' masses may differ from these.", "The interpolation failed our checks on a uniform k-mesh of 1,350 points, so these masses are from one of 3,969, with any finer points near the band edges.", "The remaining notes are on the crystal's structure and ground state.", "At its size, the gap in r²SCAN is typically 20 to 40% too narrow, by our tests, and can be under half the real one."]}, "run_times": {"this_property": ["r²SCAN single point with band energies, 10 runs (6 atoms, 324 k-points): from 4 s (bands at 320 k-points) to 8 s (bands at 727 k-points) on 4 vCPUs (AMD EPYC), summing to 62 s.", "BoltzTraP2, band interpolation and Boltzmann transport (6 atoms, 6 bands, 514 irreducible k-points): 13 s on 4 vCPUs (AMD EPYC).", "BoltzTraP2, band interpolation and Boltzmann transport (6 atoms, 6 bands, 1,371 irreducible k-points): 76 s on 32 vCPUs (AMD EPYC).", "Together these used 46 vCPU-minutes."]}}